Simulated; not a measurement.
{"material": "amorphous Zr₄₇Ti₃₁Hf₁₁Y₁₁ oxide", "nominal_atomic_percent": {"Hf": 3.74, "O": 66.04, "Ti": 10.53, "Y": 3.74, "Zr": 15.96}, "how_its_cells_were_made": "The learned potential PET-MAD-S 1.6 cooled 6 melts of about 100 atoms (starting temperature 3500 to 4200 K) at 77 to 240 K/ps, with its pressure corrected to DFT's, to 45% of their starting temperature, and then to 300 K in a few ps. VASP, in r²SCAN+rVV10 without spin, then relaxed each glass's atoms and volume at 0 K. Springs kept the hot anions from pairing. So fast a quench leaves more disorder than a real glass has, and the composition may really crystallise or unmix.", "cells": 6, "density": {"method": "The volume that VASP's r²SCAN+rVV10 gave after the learned potential's quench.", "known_error": "It was 4% from the measured density (root mean square) in 45 oxide glasses and dense films.", "g_per_cm3": 5.41}, "thermal_conductivity": {"method": "Calculated by the harmonic theory of Allen and Feldman, in r²SCAN+rVV10 without spin, by our plane-wave PAW DFT code. That relaxed each cell's atoms again at its volume, to 0.003 eV/Å, and found its force constants by perturbation theory, at 500 eV and Γ. They were interpolated to 4×4×4 wavevectors, with the long-ranged forces of the Born charges. A mode's diffusivity sums its couplings to the others by the heat flux, and we gave that sum's delta function a Gaussian's standard deviation of 1.1 to 1.2 meV, which is four spacings of the lower half of the modes. The modes have Bose–Einstein statistics, and the structure is frozen at every temperature. Anharmonicity, the long free paths of sound waves, any electrons' heat and a film's interfaces are left out.", "known_error": "It usually reads low, and it failed its check on films. For about 55 bulk oxide glasses at room temperature, it gave a median 0.8 of the measured value, and 0.65 to 1.1 for eight in ten. About a quarter of those were measured as diffusivities, which we multiplied by our own heat capacities. For 19 oxide and nitride films the median was 0.8 too, but that range was 0.5 to 1.6, and it predicted the changes between one laboratory's films no better than assuming none. In–Zn and In–Ga–Zn oxides read 0.45 to 0.75, and no oxide of Hf or Zr could be checked. Other temperatures are nearly unchecked, and the cold values can be much lower still, as Si₃N₄'s was at 100 K.", "numerical_tests": "In tests on three to fourteen oxide cells each, other k-points, a higher cutoff or HSE06 moved the value at 300 K by under 2%. Twice the atoms moved Al₂O₃'s by 2%, and SiO₂'s by −1 ± 8%. VASP's force constants, with our own sum, agreed within 3% in two cells.", "cautions": ["Some of these results are doubtful; see the notes after them."], "at_300_k_w_per_m_k": 0.986, "its_standard_error_over_the_cells": 0.007, "by_cell_at_300_k_w_per_m_k": {"1": 1.0, "2": 0.981, "3": 0.961, "4": 1.0, "5": 0.973, "6": 0.996}, "thermal_diffusivity_at_300_k_mm2_per_s": 0.392, "by_temperature_w_per_m_k": {"100 K": 0.458, "150 K": 0.66, "200 K": 0.807, "250 K": 0.912, "300 K": 0.986, "400 K": 1.08, "500 K": 1.13, "600 K": 1.16}, "notes_on_the_results": {"cautions": ["In cell 4, some interpolated modes away from Γ are imaginary, and are left out."]}}, "minimum_thermal_conductivity": {"method": "Cahill and Pohl's formula, for comparison, with the speeds of sound from Voigt's averages of VASP's r²SCAN+rVV10 elastic constants. For those a learned potential proposed how the ions follow a strain.", "known_error": "For about 75 oxides and nitrides, the value at 300 K was a median 1.0 times the measured one, and 0.7 to 1.6 for eight in ten. Such cells' Young's moduli average about a fifth under the measured ones, so the speeds are probably a tenth low.", "longitudinal_and_transverse_speeds_km_per_s": [5.69, 2.98], "at_300_k_w_per_m_k": 1.1, "at_high_temperature_w_per_m_k": 1.2}, "thermodynamics": {"method": "Our harmonic sums over the same r²SCAN+rVV10 modes of our DFT code, at constant volume.", "known_error": "They weren't checked against measurements. They leave out anharmonicity, expansion, the glass transition and the configurational entropy.", "heat_capacity_j_per_g_k": {"100 K": 0.177, "150 K": 0.28, "200 K": 0.362, "250 K": 0.422, "300 K": 0.465, "400 K": 0.521, "500 K": 0.552, "600 K": 0.571}, "vibrational_entropy_at_300_k_j_per_k_and_mole_of_atoms": 18.6, "zero_point_energy_mev_per_atom": 69.8}, "vibrations": {"method": "Our sums over the same harmonic r²SCAN+rVV10 modes and Allen–Feldman diffusivities of our DFT code, with the cells pooled. A participation ratio is 1 where all atoms share a mode's energy equally.", "known_error": "They weren't checked against measurements. In four cells of various glasses, VASP's wavenumbers agreed within about 5 cm⁻¹ (root mean square). So small a cell describes the lowest band poorly, and overstates a localised mode's participation ratio.", "columns": ["per cent of the modes", "their mean diffusivity in mm²/s", "per cent of the conductivity at 300 K", "their mean participation ratio at Γ", "per cent of the infrared intensity at Γ, by the Born charges of every cell"], "by_wavenumber_per_cm": {"0 to 50": [1.2, 1.078, 4.5, 0.15, 0.1], "50 to 100": [5.3, 0.613, 11.0, 0.24, 0.7], "100 to 150": [8.3, 0.491, 13.4, 0.3, 1.7], "150 to 200": [8.8, 0.449, 12.7, 0.38, 3.0], "200 to 250": [8.9, 0.391, 10.7, 0.42, 5.9], "250 to 300": [8.7, 0.36, 9.3, 0.44, 10.9], "300 to 350": [8.4, 0.337, 7.9, 0.44, 12.9], "350 to 400": [8.1, 0.33, 7.0, 0.43, 13.0], "400 to 450": [7.7, 0.325, 6.1, 0.39, 11.8], "450 to 500": [7.1, 0.297, 4.8, 0.37, 10.3], "500 to 550": [6.5, 0.277, 3.7, 0.33, 8.9], "550 to 600": [5.2, 0.287, 2.8, 0.32, 6.3], "600 to 650": [4.3, 0.3, 2.2, 0.29, 5.5], "650 to 700": [2.9, 0.316, 1.4, 0.31, 2.7], "700 to 750": [3.0, 0.293, 1.2, 0.27, 2.4], "750 to 800": [2.8, 0.256, 0.9, 0.19, 1.7], "800 to 850": [1.9, 0.192, 0.4, 0.12, 1.4], "850 to 900": [0.5, 0.164, 0.1, 0.04, 0.7], "900 to 950": [0.1, 0.133, 0.0, 0.04, 0.2]}}, "dielectric_response": {"method": "Perturbation theory in r²SCAN+rVV10 by our DFT code, on a shifted 2×2×2 mesh, with the ions' part from the harmonic modes at Γ. One soft mode can dominate that part in a cell, so these are medians over every cell.", "known_error": "These weren't themselves checked against measurements. In 356 oxide cells both constants were a median 2% above those of a method in VASP, whose static constant erred by about 25% against measured oxides. That one was 1.6 to 1.8 times too high for five of nine films with much La or Zr, and only 0.4 to 0.6 of the four highest measured constants, those of Nb₂O₅, SrTa₂O₆, LaLuO₃ and a bismuth borate.", "electronic_dielectric_constant": 4.75, "static_dielectric_constant": 23.7, "mean_born_charges_e": {"Hf": 5.1, "O": -2.55, "Ti": 4.8, "Y": 4.03, "Zr": 5.23}}, "notes_on_the_results": {"remarks": ["1 of the 6 melts showed Bragg peaks at first, and ended amorphous only when cooled again, faster."]}, "run_times": ["r²SCAN+rVV10 relaxation, perturbation theory with a field and Allen–Feldman sums in our DFT code, 6 runs (98 to 103 atoms): 461 to 636 s each on 16 vCPUs (AMD EPYC)."]}